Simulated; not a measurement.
{"formula": "KPdRhF6", "space_group": "Imma", "property": "relaxed structure and formation energy", "method": {"name": "r²SCAN", "program": "dft", "known_error": "On oxides and halides in our tests, it missed measured formation enthalpies by 0.07 eV per atom and volumes by 1% on average. Its competing phases and elements may have used any of our builds. Put on one zero, their energies agreed within 0.13 meV per atom in nine of ten, but about one magnetic run in fifty ended in another state."}, "notes": ["The hull is built from a list of measured and predicted phases of these elements, in the same method. Most of those were relaxed by a learned potential and then loosely by DFT, which in a few left the potential's cell as it was.", "In our tests the cohesive energies of 22 transition metals missed by 0.4 eV per atom on average, and a compound carries its elements' errors in proportion.", "A label such as F1 counts that element's sites, in the structure's order.", "The formation energy is relative to bcc K, fcc Pd (ferromagnetic in r²SCAN, unlike the real metal; the moments lower that metal by about 10 meV per Pd atom), fcc Rh and F₂ molecules.", "Our list of phases has no other structure of this formula, so none was compared.", "r²SCAN can choose the wrong magnetic order, or give one to a crystal that really has none."], "caution": "Some of these results are doubtful; see the notes after them.", "values": {"formation_energy_eV_per_atom": -1.959, "energy_above_hull_meV_per_atom": 29, "cohesive_energy_eV_per_atom": 3.7, "band_gap_eV": 1.51, "gap_is_direct": false, "least_direct_gap_eV": 1.52, "density_g_per_cm3": 4.17, "volume_Å3_per_atom": 16.05, "magnetic_order": "antiferromagnetic", "kind_of_order_is_decided_in_this_method": true, "net_moment_μB_per_formula_unit": 0.0, "dimensions_of_bonding": 3, "is_polar": false, "nearest_neighbours_Å": {"Rh–F": 1.97, "Pd–F": 2.13, "K–F": 2.7}, "neighbours": {"K": "6 F (1 at 2.70, 4 at 3.02 and 1 at 3.47 Å) [12 more F at 3.70 to 3.77 Å]", "Pd": "6 F (2 at 2.13 and 4 at 2.17 Å) [PdF₆ octahedron, angles 79 to 101°]", "Rh": "6 F (4 at 1.97 and 2 at 1.98 Å) [RhF₆ octahedron, angles 82 to 98°]", "F1": "2 Pd at 2.13 Å (118° apart) and 1 K at 2.70 Å", "F2": "2 Rh at 1.98 Å (140° apart) and 1 K at 3.47 Å", "F3": "1 Rh at 1.97 Å, 1 Pd at 2.17 Å (Rh–F–Pd 128°) and 1 K at 3.02 Å"}, "shortest_distances_of_other_pairs_Å": {"Pd–Pd": 3.67, "Pd–Rh": 3.72, "Rh–Rh": 3.73}, "lowest_mixture_of_other_formulas": [{"formula": "K5Rh3F14", "space_group": "P4/mnc", "share_of_atoms": 0.489, "formation_energy_eV_per_atom": -2.445, "structure_is_by_analogy": true}, {"formula": "PdF2", "space_group": "Pa-3", "share_of_atoms": 0.333, "formation_energy_eV_per_atom": -1.412, "structure_is_from": "the Materials Project"}, {"formula": "RhF3", "space_group": "R-3c", "share_of_atoms": 0.178, "formation_energy_eV_per_atom": -1.811, "structure_is_from": "the Materials Project"}], "energy_above_that_mixture_meV_per_atom": 29}, "structure": {"cell": {"a": 7.331, "b": 7.452, "c": 10.579}, "sites": [["K", "4e", 0, 0.25, 0.6087], ["Pd", "4c", 0.25, 0.25, 0.25], ["Rh", "4a", 0, 0, 0], ["F", "4e", 0, 0.25, 0.3534], ["F", "4e", 0, 0.25, 0.9366], ["F", "16j", 0.1978, 0.0251, 0.125]], "relaxed_in": "r²SCAN", "before_relaxation": {"source": "a calculated one from the Alexandria database", "space_group": "Imma", "cell": {"a": 7.398, "b": 7.557, "c": 10.778}, "sites": [["K", "4e", 0, 0.25, 0.6077], ["Pd", "4c", 0.25, 0.25, 0.25], ["Rh", "4a", 0, 0, 0], ["F", "4e", 0, 0.25, 0.3537], ["F", "4e", 0, 0.25, 0.9351], ["F", "16j", 0.1994, 0.0255, 0.1245]]}}, "notes_on_the_results": {"notes": ["DFT reaches this structure both by itself and after a learned potential has taken the relaxation's first steps. No distortion of lower symmetry was looked for, except any that an order of spins or orbitals brings, so the crystal may be unstable against one.", "Through its 6 F, Pd shares corners with 2 Pd (Pd–F–Pd 118°) and 4 Rh. Through its 6 F, Rh shares corners with 4 Pd and 2 Rh (Rh–F–Rh 140°). That count leaves out K.", "The PdF₂ in the mixture lies 2 meV per atom below its usual form, which is in space group P4_2/mnm (COD 2310524).", "The band gap is indirect, from Γ to the zone-boundary point k = (0.5, 0, 0.5). The least direct gap lies at Γ. Here k is in the reciprocal axes of the conventional cell.", "Without a U, the gap in r²SCAN of a compound with moments on an open d shell can be several times too narrow."]}, "run_times": {"relaxation_and_ground_state": ["The learned potential PET-MAD, first guess at the structure, which DFT may not use (18 atoms): 14 s on 4 vCPUs (AMD EPYC).", "r²SCAN single point, 8 runs (18 atoms): from 16 s (45 k-points, light settings) to 51 s (4×4×4 k-mesh, spin-polarised, light settings) on 4 vCPUs (Intel Xeon), summing to 3.7 min.", "r²SCAN single point, 9 runs (spin-polarised): from 8 s (36 atoms, 24 k-points, light settings) to 50 s (36 atoms, 32 k-points, light settings) on 16 vCPUs, summing to 4.3 min.", "r²SCAN relaxation, 3 runs (18 atoms, spin-polarised): from 14 s (3×3×3 k-mesh, 5 steps) to 42 s (5×5×5 k-mesh, 5 steps) on 16 vCPUs (Intel Xeon), summing to 74 s.", "r²SCAN single point with band energies, 2 runs (18 atoms, 5×5×5 k-mesh, spin-polarised): 23 s (bands at 35 k-points) and 38 s (bands at 79 k-points) on 16 vCPUs (Intel Xeon).", "Together these used 2.0 vCPU-hours."]}}